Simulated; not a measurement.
{"material": "amorphous Si₀.₈Tm₀.₂O₁.₉ on 4H-SiC", "family": "amorphous insulators on GaN and silicon carbide", "design": {"channel": "4H-SiC", "host": "Si", "guest": "Tm", "share": 0.2, "nitrogen": 0}, "what": "one periodic stack of amorphous Si₀.₈Tm₀.₂O₁.₉ and 4H-SiC(0001), with two interfaces", "formula": "Tm8C120H24O88Si152", "method": "Quenched from the melt with the learned potential PET-MAD, and partly relaxed in r²SCAN (our DFT code) with the channel's inner planes held. The barriers use this stack's line-up, HSE06 edges for the channel, and dielectric-dependent PBE0 edges for the vibrating glass. The channel is two mirrored halves, whose backs are capped with hydrogen and face each other across a gap.", "check_against_measurements": {"summary": "Barriers for holes were compared with 18 photoemission values from three groups, mostly of simple oxides on GaN. A change of insulator within one group's values was 0.63 eV off, against 1.03 eV for predicting no change, but among the metal oxides alone it was hardly better than predicting no change. Barriers for electrons failed the same check (1.6 eV off, no better than no change), and oxynitrides, the interface's own dipole and the other properties are unchecked.", "properties": {"barrier for holes": {"bar": "missed, with an error in a change of 0.63 eV, where 0.5 was allowed and predicting no change gives 1.03", "least_change_taken_as_resolved": "0.65 eV"}}, "failed": {"barrier for electrons": "an error in a change of 1.63 eV, against a bar of 0.50 and 1.60 for predicting no change"}}, "known_limit": "Against 12 measured cases on GaN and SiC, ten of this method's conduction edges were within about 0.8 eV, as often high as low. MgO's was about 3 eV too low, and that of an oxide of Al and Ti 1.5 eV too high. So a change in the barrier for electrons between insulators was no better than predicting none. Where our DFT code holds a lanthanide's 4f shell in the core, it uses pslibrary's PAW files with an added f projector. That projector was set by agreement with VASP, so a repeat in VASP isn't wholly independent.", "caveats": ["The learned potential treated Tm as Lu. DFT has Tm with its 4f shell in the core, so the edges leave out any 4f levels.", "By our own rule, a cell is partly crystallised if its cations' strongest Bragg peak is over half a perfect crystal's. Glassy ones have 0.15 to 0.4 of it, and some lie between.", "The hybrid's gaps of these glasses can miss those of real films by about 2 eV either way. Silica's is 9.9 eV against a measured 8.9 (Afanas'ev and Stesmans, 2000), and MgO's barriers on GaN are 2.3 eV for holes and 0.1 for electrons, against a measured 1.2 and 2.8 (Supardan and colleagues, 2019)."], "against_photoemission": "This very pair wasn't compared. In the check's SiO₂ on 4H-SiC, the insulator's conduction edge over the channel's valence edge is 0.13 eV above one group's measured value, and the barrier for holes is 0.88 eV above one group's measured value. This design may miss by another amount.", "quench_ps": 13.8, "partly_crystallised": false, "strongest_bragg_peak_of_the_cations": 0.221, "barriers_ev": {"electrons": 1.89, "holes": 3.38}, "r2scan_gap_at_one_k_point_ev": 2.848, "largest_force_left_ev_angstrom": 0.104, "structure_from_learned_potential": {"lattice_angstrom": [[9.228, 5.328, 0.0], [-9.228, 5.328, 0.0], [0.0, 0.0, 46.776]], "sites_fractional": [["Si", 0.0037, 0.5071, 0.5864], ["Si", 0.1653, 0.8391, 0.5853], ["Si", 0.9995, 0.0007, 0.5853], ["Si", 0.1668, 0.3328, 0.5832], ["Si", 0.3301, 0.6722, 0.5845], ["Si", 0.3302, 0.1669, 0.5856], ["Si", 0.4976, 0.5136, 0.5883], ["Si", 0.6676, 0.8357, 0.5864], ["Si", 0.4982, 0.0005, 0.5835], ["Si", 0.6625, 0.3307, 0.5858], ["Si", 0.8322, 0.6633, 0.5872], ["Si", 0.8272, 0.1685, 0.5861], ["C", 0.165, 0.6725, 0.5716], ["C", 0.3321, 0.0022, 0.5715], ["C", 0.1651, 0.1657, 0.571], ["C", 0.3315, 0.5045, 0.5721], ["C", 0.5005, 0.8338, 0.572], ["C", 0.4972, 0.34, 0.575], ["C", 0.6681, 0.6689, 0.5733], ["C", 0.8331, 0.0034, 0.5735], ["C", 0.6642, 0.1678, 0.5706], ["C", 0.8322, 0.4981, 0.5733], ["C", 0.9958, 0.8318, 0.5724], ["C", 0.9981, 0.3355, 0.5735], ["Si", 0.1662, 0.6679, 0.5317], ["Si", 0.3329, 0.0003, 0.5316], ["Si", 0.1664, 0.166, 0.5314], ["Si", 0.3338, 0.501, 0.5319], ["Si", 0.5003, 0.8332, 0.5318], ["Si", 0.4994, 0.335, 0.533], ["Si", 0.667, 0.6668, 0.5326], ["Si", 0.8332, 0.0005, 0.5324], ["Si", 0.6665, 0.1671, 0.5313], ["Si", 0.8332, 0.4996, 0.5325], ["Si", 0.9988, 0.8325, 0.5321], ["Si", 0.999, 0.3337, 0.5323], ["C", 0.1667, 0.5, 0.5187], ["C", 0.3333, 0.8333, 0.5187], ["C", 0.1667, 1.0, 0.5187], ["C", 0.3333, 0.3333, 0.5187], ["C", 0.5, 0.6667, 0.5187], ["C", 0.5, 0.1667, 0.5187], ["C", 0.6667, 0.5, 0.5187], ["C", 0.8333, 0.8333, 0.5187], ["C", 0.6667, 1.0, 0.5187], ["C", 0.8333, 0.3333, 0.5187], ["C", 0.0, 0.6667, 0.5187], ["C", 0.0, 0.1667, 0.5187], ["Si", 0.1667, 0.5, 0.4782], ["Si", 0.3333, 0.8333, 0.4782], ["Si", 0.1667, 1.0, 0.4782], ["Si", 0.3333, 0.3333, 0.4782], ["Si", 0.5, 0.6667, 0.4782], ["Si", 0.5, 0.1667, 0.4782], ["Si", 0.6667, 0.5, 0.4782], ["Si", 0.8333, 0.8333, 0.4782], ["Si", 0.6667, 1.0, 0.4782], ["Si", 0.8333, 0.3333, 0.4782], ["Si", 0.0, 0.6667, 0.4782], ["Si", 0.0, 0.1667, 0.4782], ["C", 0.1667, 0.6667, 0.4647], ["C", 0.3333, 0.0, 0.4647], ["C", 0.1667, 0.1667, 0.4647], ["C", 0.3333, 0.5, 0.4647], ["C", 0.5, 0.8333, 0.4647], ["C", 0.5, 0.3333, 0.4647], ["C", 0.6667, 0.6667, 0.4647], ["C", 0.8333, 0.0, 0.4647], ["C", 0.6667, 0.1667, 0.4647], ["C", 0.8333, 0.5, 0.4647], ["C", 0.0, 0.8333, 0.4647], ["C", 0.0, 0.3333, 0.4647], ["Si", 0.1667, 0.6667, 0.4244], ["Si", 0.3333, 0.0, 0.4244], ["Si", 0.1667, 0.1667, 0.4244], ["Si", 0.3333, 0.5, 0.4244], ["Si", 0.5, 0.8333, 0.4244], ["Si", 0.5, 0.3333, 0.4244], ["Si", 0.6667, 0.6667, 0.4244], ["Si", 0.8333, 0.0, 0.4244], ["Si", 0.6667, 0.1667, 0.4244], ["Si", 0.8333, 0.5, 0.4244], ["Si", 0.0, 0.8333, 0.4244], ["Si", 0.0, 0.3333, 0.4244], ["C", 1.0, 0.5, 0.411], ["C", 0.1667, 0.8333, 0.411], ["C", 0.0, 0.0, 0.411], ["C", 0.1667, 0.3333, 0.411], ["C", 0.3333, 0.6667, 0.411], ["C", 0.3333, 0.1667, 0.411], ["C", 0.5, 0.5, 0.411], ["C", 0.6667, 0.8333, 0.411], ["C", 0.5, 1.0, 0.411], ["C", 0.6667, 0.3333, 0.411], ["C", 0.8333, 0.6667, 0.411], ["C", 0.8333, 0.1667, 0.411], ["Si", 1.0, 0.5, 0.3706], ["Si", 0.1667, 0.8333, 0.3706], ["Si", 0.0, 0.0, 0.3706], ["Si", 0.1667, 0.3333, 0.3706], ["Si", 0.3333, 0.6667, 0.3706], ["Si", 0.3333, 0.1667, 0.3706], ["Si", 0.5, 0.5, 0.3706], ["Si", 0.6667, 0.8333, 0.3706], ["Si", 0.5, 1.0, 0.3706], ["Si", 0.6667, 0.3333, 0.3706], ["Si", 0.8333, 0.6667, 0.3706], ["Si", 0.8333, 0.1667, 0.3706], ["C", 0.1667, 0.6667, 0.3571], ["C", 0.3333, 0.0, 0.3571], ["C", 0.1667, 0.1667, 0.3571], ["C", 0.3333, 0.5, 0.3571], ["C", 0.5, 0.8333, 0.3571], ["C", 0.5, 0.3333, 0.3571], ["C", 0.6667, 0.6667, 0.3571], ["C", 0.8333, 0.0, 0.3571], ["C", 0.6667, 0.1667, 0.3571], ["C", 0.8333, 0.5, 0.3571], ["C", 0.0, 0.8333, 0.3571], ["C", 0.0, 0.3333, 0.3571], ["H", 0.1667, 0.6667, 0.3342], ["H", 0.3333, 0.0, 0.3342], ["H", 0.1667, 0.1667, 0.3342], ["H", 0.3333, 0.5, 0.3342], ["H", 0.5, 0.8333, 0.3342], ["H", 0.5, 0.3333, 0.3342], ["H", 0.6667, 0.6667, 0.3342], ["H", 0.8333, 0.0, 0.3342], ["H", 0.6667, 0.1667, 0.3342], ["H", 0.8333, 0.5, 0.3342], ["H", 0.0, 0.8333, 0.3342], ["H", 0.0, 0.3333, 0.3342], ["Si", 0.9968, 0.5044, 0.9997], ["Si", 0.1685, 0.836, 0.0022], ["Si", 0.0061, 0.9982, 0.0011], ["Si", 0.1666, 0.3332, 0.0006], ["Si", 0.334, 0.6662, 0.9988], ["Si", 0.3331, 0.168, 0.0002], ["Si", 0.4972, 0.5086, 0.9984], ["Si", 0.6697, 0.8368, 0.9993], ["Si", 0.4991, 0.9987, 0.9975], ["Si", 0.6687, 0.3387, 0.9991], ["Si", 0.8334, 0.6697, 0.0028], ["Si", 0.8416, 0.1689, 0.998], ["C", 0.167, 0.6672, 0.0128], ["C", 0.337, 0.0031, 0.0139], ["C", 0.168, 0.1681, 0.0144], ["C", 0.3309, 0.5003, 0.0137], ["C", 0.5005, 0.8344, 0.0128], ["C", 0.5004, 0.3381, 0.0114], ["C", 0.6655, 0.6692, 0.0137], ["C", 0.8388, 0.0032, 0.0127], ["C", 0.6699, 0.1682, 0.0105], ["C", 0.8321, 0.5007, 0.0149], ["C", 0.0014, 0.833, 0.0155], ["C", 0.0001, 0.3372, 0.0125], ["Si", 0.1669, 0.6665, 0.0536], ["Si", 0.3346, 0.0006, 0.0539], ["Si", 0.167, 0.167, 0.0542], ["Si", 0.3332, 0.5003, 0.0537], ["Si", 0.4999, 0.8336, 0.0532], ["Si", 0.5001, 0.3346, 0.053], ["Si", 0.6656, 0.6669, 0.0538], ["Si", 0.8342, 0.0008, 0.0535], ["Si", 0.6674, 0.1666, 0.0527], ["Si", 0.833, 0.4996, 0.0544], ["Si", 0.0002, 0.8334, 0.0549], ["Si", 0.9995, 0.3339, 0.0535], ["C", 0.1667, 0.5, 0.0672], ["C", 0.3333, 0.8333, 0.0672], ["C", 0.1667, 1.0, 0.0672], ["C", 0.3333, 0.3333, 0.0672], ["C", 0.5, 0.6667, 0.0672], ["C", 0.5, 0.1667, 0.0672], ["C", 0.6667, 0.5, 0.0672], ["C", 0.8333, 0.8333, 0.0672], ["C", 0.6667, 1.0, 0.0672], ["C", 0.8333, 0.3333, 0.0672], ["C", 0.0, 0.6667, 0.0672], ["C", 0.0, 0.1667, 0.0672], ["Si", 0.1667, 0.5, 0.1077], ["Si", 0.3333, 0.8333, 0.1077], ["Si", 0.1667, 1.0, 0.1077], ["Si", 0.3333, 0.3333, 0.1077], ["Si", 0.5, 0.6667, 0.1077], ["Si", 0.5, 0.1667, 0.1077], ["Si", 0.6667, 0.5, 0.1077], ["Si", 0.8333, 0.8333, 0.1077], ["Si", 0.6667, 1.0, 0.1077], ["Si", 0.8333, 0.3333, 0.1077], ["Si", 0.0, 0.6667, 0.1077], ["Si", 0.0, 0.1667, 0.1077], ["C", 0.1667, 0.6667, 0.1211], ["C", 0.3333, 0.0, 0.1211], ["C", 0.1667, 0.1667, 0.1211], ["C", 0.3333, 0.5, 0.1211], ["C", 0.5, 0.8333, 0.1211], ["C", 0.5, 0.3333, 0.1211], ["C", 0.6667, 0.6667, 0.1211], ["C", 0.8333, 0.0, 0.1211], ["C", 0.6667, 0.1667, 0.1211], ["C", 0.8333, 0.5, 0.1211], ["C", 0.0, 0.8333, 0.1211], ["C", 0.0, 0.3333, 0.1211], ["Si", 0.1667, 0.6667, 0.1615], ["Si", 0.3333, 0.0, 0.1615], ["Si", 0.1667, 0.1667, 0.1615], ["Si", 0.3333, 0.5, 0.1615], ["Si", 0.5, 0.8333, 0.1615], ["Si", 0.5, 0.3333, 0.1615], ["Si", 0.6667, 0.6667, 0.1615], ["Si", 0.8333, 0.0, 0.1615], ["Si", 0.6667, 0.1667, 0.1615], ["Si", 0.8333, 0.5, 0.1615], ["Si", 0.0, 0.8333, 0.1615], ["Si", 0.0, 0.3333, 0.1615], ["C", 1.0, 0.5, 0.1748], ["C", 0.1667, 0.8333, 0.1748], ["C", 0.0, 0.0, 0.1748], ["C", 0.1667, 0.3333, 0.1748], ["C", 0.3333, 0.6667, 0.1748], ["C", 0.3333, 0.1667, 0.1748], ["C", 0.5, 0.5, 0.1748], ["C", 0.6667, 0.8333, 0.1748], ["C", 0.5, 1.0, 0.1748], ["C", 0.6667, 0.3333, 0.1748], ["C", 0.8333, 0.6667, 0.1748], ["C", 0.8333, 0.1667, 0.1748], ["Si", 1.0, 0.5, 0.2153], ["Si", 0.1667, 0.8333, 0.2153], ["Si", 0.0, 0.0, 0.2153], ["Si", 0.1667, 0.3333, 0.2153], ["Si", 0.3333, 0.6667, 0.2153], ["Si", 0.3333, 0.1667, 0.2153], ["Si", 0.5, 0.5, 0.2153], ["Si", 0.6667, 0.8333, 0.2153], ["Si", 0.5, 1.0, 0.2153], ["Si", 0.6667, 0.3333, 0.2153], ["Si", 0.8333, 0.6667, 0.2153], ["Si", 0.8333, 0.1667, 0.2153], ["C", 0.1667, 0.6667, 0.2288], ["C", 0.3333, 0.0, 0.2288], ["C", 0.1667, 0.1667, 0.2288], ["C", 0.3333, 0.5, 0.2288], ["C", 0.5, 0.8333, 0.2288], ["C", 0.5, 0.3333, 0.2288], ["C", 0.6667, 0.6667, 0.2288], ["C", 0.8333, 0.0, 0.2288], ["C", 0.6667, 0.1667, 0.2288], ["C", 0.8333, 0.5, 0.2288], ["C", 0.0, 0.8333, 0.2288], ["C", 0.0, 0.3333, 0.2288], ["H", 0.1667, 0.6667, 0.2517], ["H", 0.3333, 0.0, 0.2517], ["H", 0.1667, 0.1667, 0.2517], ["H", 0.3333, 0.5, 0.2517], ["H", 0.5, 0.8333, 0.2517], ["H", 0.5, 0.3333, 0.2517], ["H", 0.6667, 0.6667, 0.2517], ["H", 0.8333, 0.0, 0.2517], ["H", 0.6667, 0.1667, 0.2517], ["H", 0.8333, 0.5, 0.2517], ["H", 0.0, 0.8333, 0.2517], ["H", 0.0, 0.3333, 0.2517], ["Si", 0.5792, 0.7005, 0.6446], ["O", 0.0307, 0.6466, 0.7223], ["Tm", 0.298, 0.8151, 0.9323], ["O", 0.0295, 0.1133, 0.7105], ["O", 0.1798, 0.4868, 0.6581], ["O", 0.8262, 0.6817, 0.788], ["O", 0.4104, 0.2293, 0.7595], ["O", 0.8015, 0.5482, 0.9202], ["O", 0.6011, 0.6207, 0.9196], ["O", 0.2224, 0.9759, 0.9201], ["O", 0.1708, 0.462, 0.8705], ["O", 0.0194, 0.9989, 0.6202], ["Si", 0.9928, 0.0408, 0.7932], ["O", 0.0369, 0.044, 0.8717], ["O", 0.8043, 0.6669, 0.7218], ["Si", 0.0242, 0.2375, 0.9423], ["Tm", 0.1625, 0.5573, 0.7007], ["Si", 0.4083, 0.9005, 0.8513], ["O", 0.1789, 0.3233, 0.6173], ["Si", 0.8315, 0.5232, 0.953], ["O", 0.5479, 0.117, 0.724], ["O", 0.4477, 0.9307, 0.8174], ["O", 0.8481, 0.961, 0.7732], ["O", 0.0455, 0.533, 0.7719], ["O", 0.9693, 0.3443, 0.7037], ["Si", 0.179, 0.002, 0.951], ["O", 0.6522, 0.3004, 0.6204], ["Si", 0.805, 0.6143, 0.6563], ["O", 0.6107, 0.1992, 0.7809], ["O", 0.6893, 0.3701, 0.9639], ["O", 0.1029, 0.7998, 0.7712], ["O", 0.5909, 0.5444, 0.7577], ["Si", 0.8844, 0.2015, 0.8277], ["Si", 0.9501, 0.1865, 0.6942], ["O", 0.175, 0.8531, 0.9671], ["O", 0.3098, 0.4091, 0.7735], ["Si", 0.6591, 0.5174, 0.729], ["O", 0.0822, 0.9081, 0.7172], ["O", 0.1515, 0.3166, 0.966], ["O", 0.005, 0.1551, 0.8177], ["Si", 0.6714, 0.8845, 0.768], ["O", 0.5107, 0.7593, 0.6685], ["O", 0.2057, 0.5681, 0.8167], ["O", 0.2967, 0.2043, 0.7103], ["Si", 0.1716, 0.4919, 0.9054], ["O", 0.5808, 0.9622, 0.7737], ["O", 0.1616, 0.029, 0.6679], ["Si", 0.9928, 0.7641, 0.7986], ["O", 0.9338, 0.3615, 0.815], ["O", 0.1624, 0.634, 0.9103], ["O", 0.7746, 0.4654, 0.6712], ["Si", 0.1807, 0.6244, 0.6407], ["O", 0.4819, 0.7777, 0.923], ["Si", 0.2971, 0.2558, 0.7783], ["O", 0.0327, 0.9855, 0.9671], ["O", 0.051, 0.1216, 0.9247], ["Si", 0.1443, 0.0634, 0.7011], ["O", 0.1906, 0.7116, 0.6689], ["Tm", 0.5726, 0.3924, 0.8975], ["Tm", 0.7364, 0.288, 0.6969], ["Si", 0.7592, 0.6708, 0.9049], ["O", 0.3191, 0.4975, 0.9182], ["O", 0.4215, 0.307, 0.8623], ["O", 0.482, 0.5299, 0.9645], ["O", 0.4958, 0.9938, 0.9626], ["Si", 0.6546, 0.6105, 0.7899], ["O", 0.7965, 0.1646, 0.6208], ["Si", 0.2835, 0.5712, 0.8471], ["O", 0.6065, 0.811, 0.7361], ["O", 0.7801, 0.0847, 0.6981], ["O", 0.0324, 0.5372, 0.6212], ["O", 0.3659, 0.7343, 0.8581], ["Si", 0.5508, 0.2143, 0.7509], ["O", 0.6549, 0.2608, 0.8898], ["Si", 0.1621, 0.0023, 0.6342], ["O", 0.6675, 0.832, 0.6213], ["Tm", 0.4061, 0.608, 0.7544], ["O", 0.0249, 0.9214, 0.8109], ["O", 0.5079, 0.0105, 0.6181], ["O", 0.3186, 0.6856, 0.6192], ["O", 0.6817, 0.3793, 0.7364], ["O", 0.0106, 0.6499, 0.8185], ["O", 0.8345, 0.201, 0.8601], ["Si", 0.4574, 0.6225, 0.9371], ["O", 0.2795, 0.9326, 0.8579], ["Si", 0.1201, 0.68, 0.7532], ["O", 0.8347, 0.6439, 0.6219], ["O", 0.3927, 0.5149, 0.8379], ["Si", 0.3613, 0.3724, 0.7001], ["O", 0.9721, 0.5123, 0.9646], ["O", 0.5346, 0.4581, 0.705], ["O", 0.8667, 0.1678, 0.9617], ["Si", 0.9657, 0.7448, 0.7075], ["O", 0.4932, 0.556, 0.6223], ["O", 0.0197, 0.21, 0.6623], ["Tm", 0.5674, 0.9263, 0.6995], ["O", 0.9488, 0.7392, 0.6736], ["O", 0.0303, 0.353, 0.9196], ["Si", 0.9415, 0.0049, 0.9], ["Si", 0.6436, 0.1513, 0.6329], ["O", 0.133, 0.1237, 0.7725], ["O", 0.6016, 0.7317, 0.7891], ["Si", 0.4388, 0.3953, 0.8329], ["Si", 0.6648, 0.1662, 0.8644], ["O", 0.8386, 0.6637, 0.9682], ["O", 0.7052, 0.5832, 0.8751], ["O", 0.306, 0.1418, 0.6204], ["O", 0.271, 0.6986, 0.7408], ["O", 0.6799, 0.8457, 0.9652], ["Tm", 0.2234, 0.0858, 0.8533], ["O", 0.3315, 0.6611, 0.9642], ["O", 0.6133, 0.1273, 0.6663], ["O", 0.7483, 0.0772, 0.8109], ["O", 0.8881, 0.8331, 0.9081], ["O", 0.5847, 0.4839, 0.8132], ["Si", 0.045, 0.5242, 0.807], ["Si", 0.1734, 0.3357, 0.6506], ["O", 0.6107, 0.1855, 0.8329], ["O", 0.8009, 0.0196, 0.9023], ["O", 0.1649, 0.8597, 0.6208], ["O", 0.3146, 0.1496, 0.9654], ["O", 0.6826, 0.658, 0.6625], ["Tm", 0.6591, 0.9762, 0.935], ["Si", 0.5942, 0.0728, 0.8039], ["O", 0.3144, 0.3512, 0.6667], ["O", 0.3248, 0.2483, 0.8135], ["O", 0.549, 0.9945, 0.8723], ["O", 0.3079, 0.477, 0.715]]}, "structure_after_r2scan": {"lattice_angstrom": [[9.228, 5.328, 0.0], [-9.228, 5.328, 0.0], [0.0, 0.0, 46.776]], "sites_fractional": [["Si", 0.0038, 0.5028, 0.5865], ["Si", 0.1651, 0.8349, 0.5851], ["Si", 0.9995, 0.9972, 0.5855], ["Si", 0.1671, 0.3291, 0.5833], ["Si", 0.3301, 0.6684, 0.5846], ["Si", 0.3295, 0.163, 0.5857], ["Si", 0.4969, 0.5083, 0.588], ["Si", 0.6666, 0.8309, 0.5871], ["Si", 0.4976, 0.9974, 0.5837], ["Si", 0.662, 0.3275, 0.586], ["Si", 0.8321, 0.6594, 0.5874], ["Si", 0.8268, 0.1653, 0.5865], ["C", 0.1649, 0.6689, 0.5718], ["C", 0.332, 0.999, 0.5715], ["C", 0.1647, 0.1625, 0.571], ["C", 0.3311, 0.5012, 0.5721], ["C", 0.5004, 0.8309, 0.5724], ["C", 0.4968, 0.3363, 0.5749], ["C", 0.668, 0.6655, 0.5734], ["C", 0.8324, 0.9998, 0.5741], ["C", 0.664, 0.165, 0.5707], ["C", 0.8323, 0.4949, 0.5735], ["C", 0.9954, 0.8285, 0.5726], ["C", 0.9982, 0.3319, 0.5737], ["Si", 0.1661, 0.6673, 0.5317], ["Si", 0.3329, 0.9998, 0.5316], ["Si", 0.1663, 0.1653, 0.5315], ["Si", 0.3336, 0.5005, 0.5319], ["Si", 0.5003, 0.8327, 0.532], ["Si", 0.4992, 0.3342, 0.533], ["Si", 0.6671, 0.6663, 0.5327], ["Si", 0.833, 0.9998, 0.5327], ["Si", 0.6665, 0.1666, 0.5314], ["Si", 0.8333, 0.499, 0.5326], ["Si", 0.9986, 0.8319, 0.5322], ["Si", 0.9989, 0.333, 0.5324], ["C", 0.1667, 0.5, 0.5187], ["C", 0.3333, 0.8333, 0.5187], ["C", 0.1667, 1.0, 0.5187], ["C", 0.3333, 0.3333, 0.5187], ["C", 0.5, 0.6667, 0.5187], ["C", 0.5, 0.1667, 0.5187], ["C", 0.6667, 0.5, 0.5187], ["C", 0.8333, 0.8333, 0.5187], ["C", 0.6667, 1.0, 0.5187], ["C", 0.8333, 0.3333, 0.5187], ["C", 0.0, 0.6667, 0.5187], ["C", 0.0, 0.1667, 0.5187], ["Si", 0.1667, 0.5, 0.4782], ["Si", 0.3333, 0.8333, 0.4782], ["Si", 0.1667, 1.0, 0.4782], ["Si", 0.3333, 0.3333, 0.4782], ["Si", 0.5, 0.6667, 0.4782], ["Si", 0.5, 0.1667, 0.4782], ["Si", 0.6667, 0.5, 0.4782], ["Si", 0.8333, 0.8333, 0.4782], ["Si", 0.6667, 1.0, 0.4782], ["Si", 0.8333, 0.3333, 0.4782], ["Si", 0.0, 0.6667, 0.4782], ["Si", 0.0, 0.1667, 0.4782], ["C", 0.1667, 0.6667, 0.4647], ["C", 0.3333, 0.0, 0.4647], ["C", 0.1667, 0.1667, 0.4647], ["C", 0.3333, 0.5, 0.4647], ["C", 0.5, 0.8333, 0.4647], ["C", 0.5, 0.3333, 0.4647], ["C", 0.6667, 0.6667, 0.4647], ["C", 0.8333, 0.0, 0.4647], ["C", 0.6667, 0.1667, 0.4647], ["C", 0.8333, 0.5, 0.4647], ["C", 0.0, 0.8333, 0.4647], ["C", 0.0, 0.3333, 0.4647], ["Si", 0.1667, 0.6667, 0.4244], ["Si", 0.3333, 0.0, 0.4244], ["Si", 0.1667, 0.1667, 0.4244], ["Si", 0.3333, 0.5, 0.4244], ["Si", 0.5, 0.8333, 0.4244], ["Si", 0.5, 0.3333, 0.4244], ["Si", 0.6667, 0.6667, 0.4244], ["Si", 0.8333, 0.0, 0.4244], ["Si", 0.6667, 0.1667, 0.4244], ["Si", 0.8333, 0.5, 0.4244], ["Si", 0.0, 0.8333, 0.4244], ["Si", 0.0, 0.3333, 0.4244], ["C", 1.0, 0.5, 0.411], ["C", 0.1667, 0.8333, 0.411], ["C", 0.0, 0.0, 0.411], ["C", 0.1667, 0.3333, 0.411], ["C", 0.3333, 0.6667, 0.411], ["C", 0.3333, 0.1667, 0.411], ["C", 0.5, 0.5, 0.411], ["C", 0.6667, 0.8333, 0.411], ["C", 0.5, 1.0, 0.411], ["C", 0.6667, 0.3333, 0.411], ["C", 0.8333, 0.6667, 0.411], ["C", 0.8333, 0.1667, 0.411], ["Si", 1.0, 0.5, 0.3706], ["Si", 0.1667, 0.8333, 0.3706], ["Si", 0.0, 0.0, 0.3706], ["Si", 0.1667, 0.3333, 0.3706], ["Si", 0.3333, 0.6667, 0.3706], ["Si", 0.3333, 0.1667, 0.3706], ["Si", 0.5, 0.5, 0.3706], ["Si", 0.6667, 0.8333, 0.3706], ["Si", 0.5, 1.0, 0.3706], ["Si", 0.6667, 0.3333, 0.3706], ["Si", 0.8333, 0.6667, 0.3706], ["Si", 0.8333, 0.1667, 0.3706], ["C", 0.1667, 0.6667, 0.3571], ["C", 0.3333, 0.0, 0.3571], ["C", 0.1667, 0.1667, 0.3571], ["C", 0.3333, 0.5, 0.3571], ["C", 0.5, 0.8333, 0.3571], ["C", 0.5, 0.3333, 0.3571], ["C", 0.6667, 0.6667, 0.3571], ["C", 0.8333, 0.0, 0.3571], ["C", 0.6667, 0.1667, 0.3571], ["C", 0.8333, 0.5, 0.3571], ["C", 0.0, 0.8333, 0.3571], ["C", 0.0, 0.3333, 0.3571], ["H", 0.1667, 0.6667, 0.3342], ["H", 0.3333, 0.0, 0.3342], ["H", 0.1667, 0.1667, 0.3342], ["H", 0.3333, 0.5, 0.3342], ["H", 0.5, 0.8333, 0.3342], ["H", 0.5, 0.3333, 0.3342], ["H", 0.6667, 0.6667, 0.3342], ["H", 0.8333, 0.0, 0.3342], ["H", 0.6667, 0.1667, 0.3342], ["H", 0.8333, 0.5, 0.3342], ["H", 0.0, 0.8333, 0.3342], ["H", 0.0, 0.3333, 0.3342], ["Si", 0.9989, 0.5039, 0.0006], ["Si", 0.1677, 0.8349, 0.0023], ["Si", 0.0056, 0.9983, 0.0013], ["Si", 0.1673, 0.3323, 0.0006], ["Si", 0.3287, 0.6659, 0.9999], ["Si", 0.3338, 0.1675, 0.0007], ["Si", 0.4984, 0.5099, 0.9975], ["Si", 0.6717, 0.837, 0.9996], ["Si", 0.4992, 0.9966, 0.9975], ["Si", 0.6687, 0.3367, 0.9994], ["Si", 0.8329, 0.6679, 0.0024], ["Si", 0.842, 0.1685, 0.9983], ["C", 0.1646, 0.6678, 0.0142], ["C", 0.3371, 0.002, 0.0137], ["C", 0.1687, 0.1679, 0.0145], ["C", 0.3319, 0.5002, 0.0131], ["C", 0.5007, 0.833, 0.0127], ["C", 0.501, 0.3385, 0.011], ["C", 0.666, 0.6682, 0.0133], ["C", 0.8395, 0.0038, 0.0131], ["C", 0.6696, 0.1667, 0.0103], ["C", 0.8321, 0.4996, 0.0149], ["C", 0.0003, 0.8321, 0.015], ["C", 0.0013, 0.3365, 0.0126], ["Si", 0.166, 0.6667, 0.0542], ["Si", 0.3346, 0.0001, 0.0539], ["Si", 0.167, 0.1668, 0.0542], ["Si", 0.3334, 0.5, 0.0535], ["Si", 0.4999, 0.8332, 0.0531], ["Si", 0.5002, 0.3349, 0.0529], ["Si", 0.6656, 0.6665, 0.0536], ["Si", 0.8345, 0.001, 0.0536], ["Si", 0.6673, 0.1662, 0.0527], ["Si", 0.833, 0.4996, 0.0544], ["Si", 0.9999, 0.8329, 0.0547], ["Si", 0.9997, 0.3336, 0.0535], ["C", 0.1667, 0.5, 0.0672], ["C", 0.3333, 0.8333, 0.0672], ["C", 0.1667, 1.0, 0.0672], ["C", 0.3333, 0.3333, 0.0672], ["C", 0.5, 0.6667, 0.0672], ["C", 0.5, 0.1667, 0.0672], ["C", 0.6667, 0.5, 0.0672], ["C", 0.8333, 0.8333, 0.0672], ["C", 0.6667, 1.0, 0.0672], ["C", 0.8333, 0.3333, 0.0672], ["C", 0.0, 0.6667, 0.0672], ["C", 0.0, 0.1667, 0.0672], ["Si", 0.1667, 0.5, 0.1077], ["Si", 0.3333, 0.8333, 0.1077], ["Si", 0.1667, 1.0, 0.1077], ["Si", 0.3333, 0.3333, 0.1077], ["Si", 0.5, 0.6667, 0.1077], ["Si", 0.5, 0.1667, 0.1077], ["Si", 0.6667, 0.5, 0.1077], ["Si", 0.8333, 0.8333, 0.1077], ["Si", 0.6667, 1.0, 0.1077], ["Si", 0.8333, 0.3333, 0.1077], ["Si", 0.0, 0.6667, 0.1077], ["Si", 0.0, 0.1667, 0.1077], ["C", 0.1667, 0.6667, 0.1211], ["C", 0.3333, 0.0, 0.1211], ["C", 0.1667, 0.1667, 0.1211], ["C", 0.3333, 0.5, 0.1211], ["C", 0.5, 0.8333, 0.1211], ["C", 0.5, 0.3333, 0.1211], ["C", 0.6667, 0.6667, 0.1211], ["C", 0.8333, 0.0, 0.1211], ["C", 0.6667, 0.1667, 0.1211], ["C", 0.8333, 0.5, 0.1211], ["C", 0.0, 0.8333, 0.1211], ["C", 0.0, 0.3333, 0.1211], ["Si", 0.1667, 0.6667, 0.1615], ["Si", 0.3333, 0.0, 0.1615], ["Si", 0.1667, 0.1667, 0.1615], ["Si", 0.3333, 0.5, 0.1615], ["Si", 0.5, 0.8333, 0.1615], ["Si", 0.5, 0.3333, 0.1615], ["Si", 0.6667, 0.6667, 0.1615], ["Si", 0.8333, 0.0, 0.1615], ["Si", 0.6667, 0.1667, 0.1615], ["Si", 0.8333, 0.5, 0.1615], ["Si", 0.0, 0.8333, 0.1615], ["Si", 0.0, 0.3333, 0.1615], ["C", 1.0, 0.5, 0.1748], ["C", 0.1667, 0.8333, 0.1748], ["C", 0.0, 0.0, 0.1748], ["C", 0.1667, 0.3333, 0.1748], ["C", 0.3333, 0.6667, 0.1748], ["C", 0.3333, 0.1667, 0.1748], ["C", 0.5, 0.5, 0.1748], ["C", 0.6667, 0.8333, 0.1748], ["C", 0.5, 1.0, 0.1748], ["C", 0.6667, 0.3333, 0.1748], ["C", 0.8333, 0.6667, 0.1748], ["C", 0.8333, 0.1667, 0.1748], ["Si", 1.0, 0.5, 0.2153], ["Si", 0.1667, 0.8333, 0.2153], ["Si", 0.0, 0.0, 0.2153], ["Si", 0.1667, 0.3333, 0.2153], ["Si", 0.3333, 0.6667, 0.2153], ["Si", 0.3333, 0.1667, 0.2153], ["Si", 0.5, 0.5, 0.2153], ["Si", 0.6667, 0.8333, 0.2153], ["Si", 0.5, 1.0, 0.2153], ["Si", 0.6667, 0.3333, 0.2153], ["Si", 0.8333, 0.6667, 0.2153], ["Si", 0.8333, 0.1667, 0.2153], ["C", 0.1667, 0.6667, 0.2288], ["C", 0.3333, 0.0, 0.2288], ["C", 0.1667, 0.1667, 0.2288], ["C", 0.3333, 0.5, 0.2288], ["C", 0.5, 0.8333, 0.2288], ["C", 0.5, 0.3333, 0.2288], ["C", 0.6667, 0.6667, 0.2288], ["C", 0.8333, 0.0, 0.2288], ["C", 0.6667, 0.1667, 0.2288], ["C", 0.8333, 0.5, 0.2288], ["C", 0.0, 0.8333, 0.2288], ["C", 0.0, 0.3333, 0.2288], ["H", 0.1667, 0.6667, 0.2517], ["H", 0.3333, 0.0, 0.2517], ["H", 0.1667, 0.1667, 0.2517], ["H", 0.3333, 0.5, 0.2517], ["H", 0.5, 0.8333, 0.2517], ["H", 0.5, 0.3333, 0.2517], ["H", 0.6667, 0.6667, 0.2517], ["H", 0.8333, 0.0, 0.2517], ["H", 0.6667, 0.1667, 0.2517], ["H", 0.8333, 0.5, 0.2517], ["H", 0.0, 0.8333, 0.2517], ["H", 0.0, 0.3333, 0.2517], ["Si", 0.5785, 0.6864, 0.6448], ["O", 0.0312, 0.6218, 0.722], ["Tm", 0.303, 0.7971, 0.9351], ["O", 0.0224, 0.0836, 0.7106], ["O", 0.1864, 0.4748, 0.6578], ["O", 0.8227, 0.6378, 0.7875], ["O", 0.4139, 0.1936, 0.7591], ["O", 0.8181, 0.5375, 0.92], ["O", 0.6136, 0.5976, 0.914], ["O", 0.2253, 0.9888, 0.9199], ["O", 0.1665, 0.4471, 0.8692], ["O", 0.0205, 0.9933, 0.6204], ["Si", 0.996, 0.0062, 0.7932], ["O", 0.0432, 0.0209, 0.8729], ["O", 0.8056, 0.6419, 0.7232], ["Si", 0.026, 0.2362, 0.9424], ["Tm", 0.1705, 0.5403, 0.7008], ["Si", 0.4198, 0.87, 0.8535], ["O", 0.1836, 0.3164, 0.6172], ["Si", 0.835, 0.5156, 0.9538], ["O", 0.564, 0.0937, 0.726], ["O", 0.4482, 0.9227, 0.8203], ["O", 0.8479, 0.9335, 0.7736], ["O", 0.038, 0.5002, 0.7715], ["O", 0.9781, 0.3251, 0.7043], ["Si", 0.1804, 0.0025, 0.9521], ["O", 0.6494, 0.2965, 0.6206], ["Si", 0.8044, 0.5995, 0.6563], ["O", 0.6191, 0.1778, 0.7834], ["O", 0.6917, 0.3649, 0.9642], ["O", 0.1003, 0.7683, 0.7717], ["O", 0.5869, 0.5138, 0.7586], ["Si", 0.8974, 0.1732, 0.8276], ["Si", 0.955, 0.1673, 0.6937], ["O", 0.1747, 0.8533, 0.9665], ["O", 0.3076, 0.3685, 0.7732], ["Si", 0.661, 0.4911, 0.7302], ["O", 0.0853, 0.8852, 0.7176], ["O", 0.1534, 0.3123, 0.9659], ["O", 0.014, 0.1283, 0.8162], ["Si", 0.6713, 0.8562, 0.7699], ["O", 0.509, 0.7403, 0.6696], ["O", 0.2124, 0.5436, 0.8143], ["O", 0.2927, 0.183, 0.7107], ["Si", 0.1789, 0.4842, 0.9037], ["O", 0.5801, 0.9327, 0.7772], ["O", 0.1617, 0.0107, 0.6681], ["Si", 0.9881, 0.7287, 0.799], ["O", 0.9409, 0.3333, 0.816], ["O", 0.1787, 0.631, 0.9081], ["O", 0.7813, 0.4524, 0.6712], ["Si", 0.1815, 0.6117, 0.6409], ["O", 0.4902, 0.758, 0.9253], ["Si", 0.2984, 0.216, 0.7783], ["O", 0.0347, 0.9886, 0.9671], ["O", 0.0462, 0.1183, 0.9238], ["Si", 0.1422, 0.0398, 0.7014], ["O", 0.1891, 0.6944, 0.6697], ["Tm", 0.6377, 0.3827, 0.8878], ["Tm", 0.745, 0.2736, 0.6972], ["Si", 0.7842, 0.6625, 0.9037], ["O", 0.3263, 0.4841, 0.9154], ["O", 0.4406, 0.2817, 0.8631], ["O", 0.4898, 0.5367, 0.9629], ["O", 0.4951, 0.9854, 0.9624], ["Si", 0.6538, 0.5782, 0.7908], ["O", 0.7953, 0.1616, 0.6212], ["Si", 0.285, 0.5403, 0.8451], ["O", 0.604, 0.7868, 0.738], ["O", 0.7831, 0.0689, 0.6955], ["O", 0.0336, 0.5273, 0.6215], ["O", 0.3873, 0.7038, 0.855], ["Si", 0.5609, 0.1892, 0.7527], ["O", 0.6824, 0.2172, 0.8939], ["Si", 0.1625, 0.9941, 0.634], ["O", 0.6659, 0.8214, 0.6221], ["Tm", 0.4001, 0.5737, 0.7568], ["O", 0.0084, 0.879, 0.8109], ["O", 0.5071, 0.0074, 0.6184], ["O", 0.3192, 0.6786, 0.6195], ["O", 0.6884, 0.3563, 0.7383], ["O", 0.0118, 0.618, 0.819], ["O", 0.8594, 0.1703, 0.861], ["Si", 0.478, 0.6014, 0.9313], ["O", 0.2957, 0.8945, 0.8669], ["Si", 0.1158, 0.6496, 0.7534], ["O", 0.8351, 0.6371, 0.6221], ["O", 0.3742, 0.46, 0.838], ["Si", 0.3661, 0.3514, 0.7002], ["O", 0.9766, 0.5098, 0.9653], ["O", 0.5389, 0.4273, 0.7057], ["O", 0.8685, 0.1676, 0.9614], ["Si", 0.9657, 0.722, 0.708], ["O", 0.4916, 0.5454, 0.6223], ["O", 0.0322, 0.1967, 0.6627], ["Tm", 0.5724, 0.9067, 0.7015], ["O", 0.9454, 0.7241, 0.6742], ["O", 0.0372, 0.3532, 0.9195], ["Si", 0.9428, 0.989, 0.9005], ["Si", 0.6419, 0.1483, 0.6332], ["O", 0.1359, 0.0817, 0.7723], ["O", 0.6038, 0.7018, 0.7906], ["Si", 0.4328, 0.3508, 0.8323], ["Si", 0.6899, 0.1289, 0.8665], ["O", 0.8357, 0.6556, 0.9675], ["O", 0.7632, 0.5933, 0.8723], ["O", 0.3051, 0.1355, 0.6205], ["O", 0.2684, 0.6689, 0.7421], ["O", 0.6939, 0.8522, 0.9658], ["Tm", 0.249, 0.0546, 0.876], ["O", 0.2995, 0.658, 0.9663], ["O", 0.6129, 0.1238, 0.6666], ["O", 0.7524, 0.0483, 0.8131], ["O", 0.9046, 0.8235, 0.9116], ["O", 0.5851, 0.4559, 0.8151], ["Si", 0.0464, 0.4947, 0.8064], ["Si", 0.1833, 0.325, 0.6505], ["O", 0.6354, 0.1692, 0.837], ["O", 0.7921, 0.9829, 0.9017], ["O", 0.1653, 0.8525, 0.6207], ["O", 0.3168, 0.148, 0.9658], ["O", 0.6786, 0.6389, 0.6628], ["Tm", 0.6633, 0.9719, 0.9353], ["Si", 0.6017, 0.0512, 0.8063], ["O", 0.3233, 0.3387, 0.6667], ["O", 0.3341, 0.2102, 0.8126], ["O", 0.5684, 0.9587, 0.8726], ["O", 0.316, 0.4575, 0.7156]]}, "definitions": "The barrier for holes is the channel's valence edge less the insulator's, and that for electrons is the insulator's conduction edge less the channel's. By our own rule, the glass's valence edge passes over one filled level for every 20 anions, which in oxides usually puts it 0.2 to 0.7 eV under the highest, and with nitrogen can put it further. Its conduction edge passes over up to as many empty levels that are spread over fewer than ten atoms.", "run_times": ["r²SCAN and HSE06 on the channel's crystal in our DFT code (8 atoms): 8 s on 16 vCPUs (Intel Xeon).", "melt, quench and vibrations of the glass with PET-MAD, 6 runs (116 atoms): 1,670 to 2,416 s each on 4 vCPUs (AMD EPYC, Intel Xeon).", "r²SCAN relaxation of the glass in our DFT code, 6 runs (116 atoms): 146 to 759 s each on 16 vCPUs (AMD EPYC, Intel Xeon).", "levels of the glass in our DFT code, once with HSE06 and twice with dielectric-dependent PBE0, 6 runs (116 atoms): 254 to 1,258 s each on 16 vCPUs (AMD EPYC, Intel Xeon).", "melt and quench of the insulator on the channel with PET-MAD, 10 runs (296 atoms): 1,083 to 3,422 s each on 16 vCPUs (AMD EPYC).", "r²SCAN relaxation of the stack in our DFT code, 10 runs (392 atoms): 172 to 1,094 s each on 16 vCPUs (AMD EPYC, Intel Xeon)."]}